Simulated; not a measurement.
{"subject": "InSb with Zn on 3.12% of the In sites (4.5×10²⁰ cm⁻³)", "series": ["Dopants on 3.12% of the In sites of InSb (4.5×10²⁰ cm⁻³)", "Zn on In in InSb"], "host": {"name": "InSb", "space_group": "F-43m", "conventional_vectors_ang": {"a": [6.521, 0.0, 0.0], "b": [0.0, 6.521, 0.0], "c": [0.0, 0.0, 6.521]}, "about": "Its lattice was relaxed beforehand in our DFT code, with r²SCAN+rVV10.", "conduction_edge_at": "Γ", "valence_edge_at": "Γ"}, "cell": {"about": "One neutral dopant in a periodic cell with the undoped lattice, so the dopants form an ordered array, all of them substitutional, with no pairs, clusters or compensating defects. It doesn't show whether so much can be dissolved, or how much of it would be active in a real sample. In particular, one neutral dopant can't form a negative DX centre by taking another's electron.", "formula": "In31Sb32Zn", "nearest_dopants_apart_ang": 13.0, "vectors_ang": [[13.041, 0.0, 0.0], [0.0, 13.041, 0.0], [0.0, 0.0, 13.041]]}, "structure": {"method": "r²SCAN in VASP 6.6.1 (our patched build), on a k-mesh of 3×3×3, through Γ, with our own optimiser. PBEsol first relaxed 6 starts with no symmetry in a cell of 64 atoms: the dopant on its site, with its neighbours moved out or in, with a bond broken in either of two ways, and shaken. r²SCAN then relaxed the lowest few there, each with the symmetry that it nearly had, and the best once more with no symmetry and a bond stretched. A form with less symmetry is taken only if it's lower by about 0.03 eV. In r²SCAN, a dopant whose valence differs from the replaced atom's began with a moment, and unless one is given lost it, or was lower without it. A hybrid's own relaxation, which wasn't run, might trap a carrier that this leaves free.", "site": "In site, beside 4 Sb", "point_group": "-43m", "keeps_the_site's_symmetry": true, "dopant's_move_ang": 0.0, "bonds_ang": ["Sb 2.652", "Sb 2.652", "Sb 2.652", "Sb 2.652"], "the_replaced_atom's_bonds_ang": ["Sb 2.824", "Sb 2.824", "Sb 2.824", "Sb 2.824"], "atoms_near_the_dopant_ang": ["Zn 0.000 0.000 0.000", "Sb -1.531 1.531 -1.531", "Sb -1.531 -1.531 1.531", "Sb 1.531 1.531 1.531", "Sb 1.531 -1.531 -1.531"]}, "lattice_strain": {"method": "r²SCAN in VASP 6.6.1 (our patched build): the doped cell's stress, less the undoped cell's and corrected for the plane waves' cutoff and the forces left on its atoms, over the host's stiffness. This is the strain that would free the cell, to first order, averaged over the dopant's orientations. It includes the free carriers' own effect. The bands below are at the undoped lattice, and the gap's further change is the undoped host's under this strain, in r²SCAN.", "known_error": "Against measured lattices, for 17 dopants in Si, Ge, diamond, GaAs, GaSb and two oxides, the median error in the strain over the dopants' density was 0.25 Å³, or 9%, with every sign right, which passed our check. In those oxides, Nb's in SrTiO₃ was 1% too large, and Sn's in In₂O₃ 37% too small. It has no layered host.", "mean_linear_strain_percent": -0.259, "linear_strain_over_the_dopants'_density_ang3": -5.75, "gap's_further_change_eV": 0.047}, "bands": {"method": "Each method is a self-consistent run in VASP 6.6.1 (our patched build) on the structure above, with a Gaussian smearing of 0.08 eV and no spin–orbit coupling. Our own script unfolds its orbitals by projecting them on the host's Bloch states. A doped cell's band edge is where most of the weight of the host's edge state has gone, so the dopant's own states may lie in the gap beyond it. Where the dopant splits degenerate states, an edge or valley is the mean of those that fold onto one k-point of the cell. Changes are from the same cell with no dopant, and an edge's own shift is against the mean potential at the cores of the host's atoms beyond the dopant's neighbours. A share on an atom is that of the weight within all the atoms' spheres. Carriers count as free where over half of their orbital (or 35%, if that gives a whole number of them) lies on the host's few states nearest the edge, or nearly all on its nearest dozen, and the edge itself holds some. Two filled orbitals that share one such state evenly count as one. The plane waves reach 430 eV, with the PAW files In_d_GW, Sb_GW and Zn_GW. The undoped host's Fermi surface for that many carriers comes from fine k-meshes of its primitive cell, in the same method, at 0 K, and gives the rigid bands' values. The unfolded band's shift and slope at 4 pairs of k-points then give the values with the dopant, and those with the same carriers in a uniform background in its place. Those points lie away from the array's Bragg planes, on HSE06's surface for the nearest of 0.5, 1, 2 or 3 carriers in the cell. An ordered array also slows an orbital just by mixing in the host's states that it folds nearby, as a random alloy wouldn't. So the slope is divided by that which the same mixture of up to 14 of the nearest would have in the rigid bands. The Fermi level and the edges keep the array's repulsion between those states, except among nearly level ones, whose mean is taken. The optical mass is ne²/ε₀ωp², with ωp unscreened, so a measured plasma edge lies lower by about √ε∞. It has no enhancement by phonons. None of these functionals has the carriers' dynamical screening, which narrows a real doped crystal's gap, and only the hybrid has part of their exchange. The absorption edge is the lowest vertical transition that the carriers don't block, whether or not it's allowed, with no excitons or band tails. The band that holds no carriers is taken to shift as its edge does. The array folds host states near the valence edge onto each other, and the dopant's self-consistent potential mixes them. The scattering potential is the root-mean-square matrix element between those that first become nearly level, about 0.25 eV from the edge and 0.48 Å⁻¹ apart, times the cell's volume. Where a second band is nearly level at the same wavevector, the mean includes the element with it too, which may be zero by symmetry. In the Born approximation the rate of scattering between them goes as its square. It isn't a mobility, and says nothing of scattering between other states. It's left out where the dopant mixes them strongly with further levels.", "known_error": "The masses missed our check against measured plasma energies: for 10 pairs of host and dopant, HSE06's median error was 32%, and the meta-GGAs' 19 to 34%. In HSE06, Mo in In₂O₃ got no mass, and counts as a miss. P in Ge was within 1%, Sn in In₂O₃ about 10% too light, C in GaAs 45% too heavy, and Nb in SrTiO₃ 65% too light. Two labs' masses for Al in ZnO themselves differ by a factor of 1.8. The rise of the absorption edge, or of the Fermi level over the valence edge, missed our check: for 10 donors in oxides and GaN, HSE06's was always above the measured one, by a median of 0.24 eV, or 82%, and the meta-GGAs' by 0.23 to 0.29 eV. It had the right order in 39 of the 41 pairs of one lab's samples that differ by over 0.05 eV. The gap's narrowing by carriers missed our check: for Si in β-Ga₂O₃ and Zn in GaAs, HSE06 gave only about 12% of that inferred from measurements, and the meta-GGAs about 5%. In our tests on F in ZnO and Al in Si, a cutoff of 620 eV with finer grids moved the meta-GGAs' change of gap, Fermi level and mass by at most 1%. For Al in 54 atoms of Si, a finer k-mesh moved HSE06's by 3%, 1% and under 1%. The array's shape matters. For 147 dopants in two shapes of cell, scaled to one concentration, r²SCAN's change of gap differed by a median of 0.012 eV (28% of it), and for one in ten by over 0.04 eV, or more than its own size. Between two shapes of cell, for 120 donors and acceptors in r²SCAN, the dopant's effect on the Fermi level differed by a median of 0.006 eV (2% of its depth), and for one in ten by over 0.04 eV (9%). Its effect on the mass differed by under 4% of the mass for nine in ten. ", "r²SCAN, a meta-GGA": {"k_mesh": "6×6×6, shifted off Γ", "spin": "It was run without spin.", "outcome": "Each dopant gives 1 free hole to the host's valence band, or 4.5×10²⁰ cm⁻³.", "gap_change_eV": 0.002, "conduction_edge": {"shift_eV": 0.046, "weight_kept_percent": 100, "on_the_dopant_percent": 1.1}, "valence_edge": {"shift_eV": 0.044, "weight_kept_percent": 99, "on_the_dopant_percent": 0.8}, "free_holes": {"with_the_dopant": {"fermi_level_below_the_valence_edge_eV": 0.196, "fermi_level_below_the_conduction_edge_eV": 0.311, "absorption_edge's_rise_eV": 0.384, "optical_mass_in_electron_masses": 0.37, "unscreened_plasma_energy_eV": 1.3}, "undoped_in_a_uniform_background": {"gap_change_eV": 0.004, "fermi_level_below_the_valence_edge_eV": 0.199, "absorption_edge's_rise_eV": 0.388, "optical_mass_in_electron_masses": 0.369, "unscreened_plasma_energy_eV": 1.3}, "undoped_with_rigid_bands": {"fermi_level_below_the_valence_edge_eV": 0.2, "absorption_edge's_rise_eV": 0.385, "optical_mass_in_electron_masses": 0.367, "unscreened_plasma_energy_eV": 1.3, "states_at_the_fermi_level_per_eV_cm3": 3.6e+21}, "rigid_bands'_change_with_spin_orbit_coupling": {"fermi_level's_depth_eV": 0.161, "optical_mass_percent": 26}}, "band_at_the_fermi_surface": {"slope_over_the_undoped_band's": 0.99, "at_each_pair_of_k_points": [0.99, 0.99, 0.99, 0.99], "with_only_the_seven_nearest_put_down_to_the_array": 0.99, "with_the_array's_own_slowing": 0.98, "weight_kept_percent": 99, "on_the_dopant_percent": 0.9, "mostly_in_its_shell": "p", "on_the_replaced_atom_when_undoped_percent": 0.7}, "scattering_potential_for_holes_eV_ang3": 30.0}, "TASK, a meta-GGA made for band gaps": {"k_mesh": "6×6×6, shifted off Γ", "spin": "It was run without spin.", "outcome": "Each dopant gives 1 free hole to the host's valence band, or 4.5×10²⁰ cm⁻³.", "gap_change_eV": 0.004, "conduction_edge": {"shift_eV": 0.053, "weight_kept_percent": 100, "on_the_dopant_percent": 1.3}, "valence_edge": {"shift_eV": 0.049, "weight_kept_percent": 99, "on_the_dopant_percent": 0.9}, "free_holes": {"with_the_dopant": {"fermi_level_below_the_valence_edge_eV": 0.207, "absorption_edge's_rise_eV": 0.393, "optical_mass_in_electron_masses": 0.358, "unscreened_plasma_energy_eV": 1.32}, "undoped_in_a_uniform_background": {"gap_change_eV": 0.004, "fermi_level_below_the_valence_edge_eV": 0.21, "absorption_edge's_rise_eV": 0.396, "optical_mass_in_electron_masses": 0.357, "unscreened_plasma_energy_eV": 1.32}, "undoped_with_rigid_bands": {"fermi_level_below_the_valence_edge_eV": 0.21, "absorption_edge's_rise_eV": 0.393, "optical_mass_in_electron_masses": 0.355, "unscreened_plasma_energy_eV": 1.32, "states_at_the_fermi_level_per_eV_cm3": 3.4e+21}}, "band_at_the_fermi_surface": {"slope_over_the_undoped_band's": 0.99, "at_each_pair_of_k_points": [0.99, 0.99, 0.99, 0.99], "with_only_the_seven_nearest_put_down_to_the_array": 0.99, "with_the_array's_own_slowing": 0.98, "weight_kept_percent": 99, "on_the_dopant_percent": 1.0, "mostly_in_its_shell": "p", "on_the_replaced_atom_when_undoped_percent": 0.6}, "scattering_potential_for_holes_eV_ang3": 33.0}, "LAK, a meta-GGA made for gaps and bonding": {"k_mesh": "6×6×6, shifted off Γ", "spin": "It was run without spin.", "outcome": "Each dopant gives 1 free hole to the host's valence band, or 4.5×10²⁰ cm⁻³.", "gap_change_eV": -0.007, "conduction_edge": {"shift_eV": 0.042, "weight_kept_percent": 100, "on_the_dopant_percent": 1.1}, "valence_edge": {"shift_eV": 0.049, "weight_kept_percent": 99, "on_the_dopant_percent": 0.9}, "free_holes": {"with_the_dopant": {"fermi_level_below_the_valence_edge_eV": 0.195, "absorption_edge's_rise_eV": 0.363, "optical_mass_in_electron_masses": 0.375, "unscreened_plasma_energy_eV": 1.29}, "undoped_in_a_uniform_background": {"gap_change_eV": -0.002, "fermi_level_below_the_valence_edge_eV": 0.198, "absorption_edge's_rise_eV": 0.371, "optical_mass_in_electron_masses": 0.373, "unscreened_plasma_energy_eV": 1.29}, "undoped_with_rigid_bands": {"fermi_level_below_the_valence_edge_eV": 0.198, "absorption_edge's_rise_eV": 0.373, "optical_mass_in_electron_masses": 0.372, "unscreened_plasma_energy_eV": 1.29, "states_at_the_fermi_level_per_eV_cm3": 3.6e+21}}, "band_at_the_fermi_surface": {"slope_over_the_undoped_band's": 0.99, "at_each_pair_of_k_points": [0.99, 0.99, 0.99, 0.99], "with_only_the_seven_nearest_put_down_to_the_array": 0.99, "with_the_array's_own_slowing": 0.99, "weight_kept_percent": 99, "on_the_dopant_percent": 1.0, "mostly_in_its_shell": "p", "on_the_replaced_atom_when_undoped_percent": 0.7}, "scattering_potential_for_holes_eV_ang3": 32.0}, "no_result": {"HSE06": "It wasn't run in this cell."}}, "run_times": ["PBEsol relaxation of a doped cell in VASP, 6 runs (64 atoms): 129 to 334 s each on 16 vCPUs (AMD EPYC, Intel Xeon).", "r²SCAN relaxation of a doped cell in VASP, 2 runs (64 atoms): 1,252 to 7,647 s each on 32 vCPUs (AMD EPYC).", "r²SCAN bands of the doped cell in VASP (64 atoms): 2,784 s on 32 vCPUs (AMD EPYC).", "r²SCAN stress of the doped cell in VASP (64 atoms): 3,766 s on 32 vCPUs (AMD EPYC).", "r²SCAN stress of the undoped cell in VASP (64 atoms): 1,408 s on 32 vCPUs (AMD EPYC).", "r²SCAN bands of the undoped cell in VASP (64 atoms): 1,857 s on 32 vCPUs (Intel Xeon).", "r²SCAN bands of the undoped cell with carriers in a uniform background in VASP (64 atoms): 1,806 s on 32 vCPUs (AMD EPYC).", "TASK bands of the doped cell in VASP (64 atoms): 1,735 s on 32 vCPUs (AMD EPYC).", "TASK bands of the undoped cell in VASP (64 atoms): 1,251 s on 32 vCPUs (AMD EPYC).", "TASK bands of the undoped cell with carriers in a uniform background in VASP (64 atoms): 2,494 s on 32 vCPUs (AMD EPYC).", "LAK bands of the doped cell in VASP (64 atoms): 2,846 s on 32 vCPUs (AMD EPYC).", "LAK bands of the undoped cell in VASP (64 atoms): 1,772 s on 32 vCPUs (AMD EPYC).", "LAK bands of the undoped cell with carriers in a uniform background in VASP (64 atoms): 1,733 s on 32 vCPUs (AMD EPYC)."]}